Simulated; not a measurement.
{"series": "Capture at the levels of Ge_Al–Li_Al in wurtzite AlN", "what_changes": "the charge", "about": "These values are gathered from the members' own records, and the series may have further members that aren't given here. A pair of members is compared in the methods that have both. The methods disagree on it if two put it in opposite orders, each by more than any stated margin, and it's otherwise too close to tell if one is within that margin. Signs are counted likewise. A percentage is null where the mean size is within the margin. Agreement between methods doesn't show that they're right.", "quantities": [{"quantity": "the level above the valence band, in eV", "methods_and_checks": ["DFT, in supercells of 120 to 224 sites, with the screened hybrid HSE06, r²SCAN with 1/ε∞ of exact exchange (DD-r²SCAN), the middle-range hybrid HISS and plain r²SCAN. Each has its own band edges and its own curves, along the line between the two charges' minima. A small v is a vacancy. HSE06's levels passed their lab check, missing 55 measured ones, mostly in Si, Ge and GaN, by 0.13 eV on average (10% of the gap), while HISS's and r²SCAN's failed it. HSE06's differences within a host missed by 0.14 eV, nearly their own mean size, its only three in oxides were about 0.4 eV too shallow, and no gate oxide or silicon nitride was checked."], "members": [{"member": "(+1/0)", "note": "Its own record has further notes.", "HSE06": 0.66, "DD-r²SCAN": 1.21, "HISS": 1.15, "r²SCAN": 0.2}, {"member": "(0/-1)", "HSE06": 1.34, "DD-r²SCAN": 1.89, "HISS": 1.82, "r²SCAN": 0.88}], "agreement": {"margin": 0.03, "all methods": {"on_each_member's_sign": {"agree": 2, "disagree": 0}, "on_each_pair's_order": {"disagree": 0}}, "DD-r²SCAN against HSE06": {"on_each_member's_sign": {"agree": 2, "disagree": 0}, "on_each_pair's_order": {"disagree": 0}, "mean_difference": 0.55, "mean_absolute_difference_as_percent_of_the_mean_size": 55.0, "mean_absolute_difference_in_changes_between_members_as_percent_of_their_mean_size": 0.0}, "HISS against HSE06": {"on_each_member's_sign": {"agree": 2, "disagree": 0}, "on_each_pair's_order": {"disagree": 0}, "mean_difference": 0.485, "mean_absolute_difference_as_percent_of_the_mean_size": 48.5, "mean_absolute_difference_in_changes_between_members_as_percent_of_their_mean_size": 1.5}, "r²SCAN against HSE06": {"on_each_member's_sign": {"agree": 2, "disagree": 0}, "on_each_pair's_order": {"disagree": 0}, "mean_difference": -0.46, "mean_absolute_difference_as_percent_of_the_mean_size": 46.0, "mean_absolute_difference_in_changes_between_members_as_percent_of_their_mean_size": 0.0}}}, {"quantity": "the mean of the two charges' relaxation energies, in eV", "methods_and_checks": ["DFT, in supercells of 120 to 224 sites, with the screened hybrid HSE06, r²SCAN with 1/ε∞ of exact exchange (DD-r²SCAN), the middle-range hybrid HISS and plain r²SCAN. Each has its own band edges and its own curves, along the line between the two charges' minima. A small v is a vacancy. These missed their lab check: 20 in HSE06, mostly in GaN, were too large by 0.17 eV on average (53% of their mean), as an offset and not a factor, though changes within a host were good to 28%."], "members": [{"member": "(+1/0)", "note": "Its own record has further notes.", "HSE06": 0.72, "DD-r²SCAN": 0.87, "HISS": 0.96, "r²SCAN": 0.49}, {"member": "(0/-1)", "HSE06": 0.82, "DD-r²SCAN": 0.92, "HISS": 0.99, "r²SCAN": 0.64}], "agreement": {"margin": 0.03, "all methods": {"on_each_member's_sign": {"agree": 2, "disagree": 0}, "on_each_pair's_order": {"agree": 0, "disagree": 0}}, "DD-r²SCAN against HSE06": {"on_each_member's_sign": {"agree": 2, "disagree": 0}, "on_each_pair's_order": {"disagree": 0}, "mean_difference": 0.125, "mean_absolute_difference_as_percent_of_the_mean_size": 16.2, "mean_absolute_difference_in_changes_between_members_as_percent_of_their_mean_size": 50.0}, "HISS against HSE06": {"on_each_member's_sign": {"agree": 2, "disagree": 0}, "on_each_pair's_order": {"agree": 0, "disagree": 0}, "mean_difference": 0.205, "mean_absolute_difference_as_percent_of_the_mean_size": 26.6, "mean_absolute_difference_in_changes_between_members_as_percent_of_their_mean_size": 70.0}, "r²SCAN against HSE06": {"on_each_member's_sign": {"agree": 2, "disagree": 0}, "on_each_pair's_order": {"disagree": 0}, "mean_difference": -0.205, "mean_absolute_difference_as_percent_of_the_mean_size": 26.6, "mean_absolute_difference_in_changes_between_members_as_percent_of_their_mean_size": 50.0}}}, {"quantity": "the classical barrier to capturing a hole, in eV, where the level is in the gap and the curves give one under 2.5", "methods_and_checks": ["DFT, in supercells of 120 to 224 sites, with the screened hybrid HSE06, r²SCAN with 1/ε∞ of exact exchange (DD-r²SCAN), the middle-range hybrid HISS and plain r²SCAN. Each has its own band edges and its own curves, along the line between the two charges' minima. A small v is a vacancy. These missed their lab check: half of 16 in HSE06 were 0.12 to 2.3 eV where the measured activation energy is under 0.09, so a high one doesn't show that the real capture is slow."], "members": [{"member": "(+1/0)", "note": "Its own record has further notes. HSE06's, DD-r²SCAN's and HISS's rest on an extended curve.", "HSE06": 0.0, "DD-r²SCAN": 0.05, "HISS": 0.01, "r²SCAN": 0.05}, {"member": "(0/-1)", "note": "HSE06's, DD-r²SCAN's, HISS's and r²SCAN's rest on an extended curve.", "r²SCAN": 0.09}]}]}